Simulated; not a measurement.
{"formula": "TaI2Cl2", "space_group": "Immm", "property": "band gap under pressure", "method": {"name": "r²SCAN+rVV10, from cells of slightly less and more volume with the shape and atoms relaxed, at 0 K", "program": "dft", "known_error": "In our tests of r²SCAN on nine mostly stiff crystals without moments, the gap's dE/d ln V was on average 1.0 eV from the measured one and its dE/dP 7 meV per GPa, though a soft crystal's error per GPa can be many times that."}, "notes": ["Its molecules, chains or layers are only weakly bound to one another, so the modulus, and any slope per GPa, is rough.", "The slopes leave out spin–orbit coupling, which can change them.", "The remaining notes are on the crystal's structure and ground state.", "The gap of a halide in r²SCAN+rVV10 is typically 25 to 35% too narrow, by our tests."], "caution": "Some of these results are doubtful; see the notes after them.", "structure": {"cell": {"a": 7.503, "b": 8.182, "c": 9.816}, "sites": [["Ta", "4e", 0.208, 0, 0], ["I", "4i", 0, 0, 0.231], ["I", "4j", 0.5, 0, 0.1936], ["Cl", "8n", 0.23, 0.2826, 0]], "relaxed_in": "r²SCAN+rVV10", "starting_structure": "a calculated one from the Materials Project"}, "values": {"gap_slope_with_pressure_meV_per_GPa": -50.6, "gap_slope_with_log_volume_eV": 0.84, "least_direct_gap_slope_with_log_volume_eV": 0.8, "hydrostatic_bulk_modulus_GPa": 16.5}, "ground_state": {"method": "r²SCAN+rVV10", "program": "dft", "energy_above_hull_meV_per_atom": 0, "band_gap_eV": 1.35, "band_gap_with_spin_orbit_eV": 1.29, "magnetic_order": "none"}, "notes_on_the_results": {"notes": ["With 2% less and more volume (steps of 0.02 in ln V), and the shape and atoms relaxed, the pressure changes by +0.36 and −0.30 GPa, which is a bulk modulus of 16.5 GPa. Each 1% of volume changes a by 0.11%, b by 0.36% and c by 0.53%.", "The r²SCAN+rVV10 gap changes by −17 meV when squeezed and by +16 meV when stretched, so dE/d ln V is 0.84 eV and dE/dP is −50.6 meV per GPa.", "The least direct gap changes by −16 meV when squeezed and by +16 meV when stretched, so its dE/d ln V is 0.80 eV and its dE/dP is −48.3 meV per GPa.", "A slope of under 1 eV in the volume is within the method's error, so even its sign is unsure."]}, "run_times": {"this_property": ["r²SCAN+rVV10 relaxation in a fixed cell, 8 runs (10 atoms, 5×5×5 k-mesh): from 9 s (1 step) to 17 s (6 steps) on 16 vCPUs (AMD EPYC), summing to 1.7 min.", "r²SCAN+rVV10 single point with band energies, 3 runs (10 atoms, 3×3×3 k-mesh, bands at 20 k-points): 14 s each on 4 vCPUs (AMD EPYC), summing to 42 s.", "Together these used 31 vCPU-minutes."]}}